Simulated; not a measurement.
{"material": "amorphous Ho₀.₆Hf₀.₄O₁.₇ on GaN", "family": "amorphous insulators on GaN and silicon carbide", "design": {"channel": "GaN", "host": "Ho", "guest": "Hf", "share": 0.4, "nitrogen": 0}, "what": "band alignment of amorphous Ho₀.₆Hf₀.₄O₁.₇ on GaN(0001)", "method": "The line-up is the mean of 10 stacks in r²SCAN, and the insulator's edges are the median of 6 vibrating cells in dielectric-dependent PBE0. All were quenched with the learned potential PET-MAD. The channel's edges are HSE06's, with spin–orbit coupling. The code is our DFT code, but for the channel's lattice and spin–orbit shift and the permittivity, which are VASP's. The interfaces are abrupt, with no interlayer. A stack has a gap if r²SCAN gives it over 0.3 eV at its one k-point. The others are averaged in, and the barriers are unsound if they are the majority. The optical permittivity is from r²SCAN in VASP.", "check_against_measurements": {"summary": "Barriers for holes were compared with 18 photoemission values from three groups, mostly of simple oxides on GaN. A change of insulator within one group's values was 0.63 eV off, against 1.03 eV for predicting no change, but among the metal oxides alone it was hardly better than predicting no change. Barriers for electrons failed the same check (1.6 eV off, no better than no change), and oxynitrides, the interface's own dipole and the other properties are unchecked.", "properties": {"barrier for holes": {"bar": "missed, with an error in a change of 0.63 eV, where 0.5 was allowed and predicting no change gives 1.03", "least_change_taken_as_resolved": "0.65 eV"}}, "failed": {"barrier for electrons": "an error in a change of 1.63 eV, against a bar of 0.50 and 1.60 for predicting no change"}}, "known_limit": "Against 12 measured cases on GaN and SiC, ten of this method's conduction edges were within about 0.8 eV, as often high as low. MgO's was about 3 eV too low, and that of an oxide of Al and Ti 1.5 eV too high. So a change in the barrier for electrons between insulators was no better than predicting none. Where our DFT code holds a lanthanide's 4f shell in the core, it uses pslibrary's PAW files with an added f projector. That projector was set by agreement with VASP, so a repeat in VASP isn't wholly independent.", "caveats": ["The learned potential treated Ho as Y. DFT has Ho with its 4f shell in the core, so the edges leave out any 4f levels.", "By our own rule, a cell is partly crystallised if its cations' strongest Bragg peak is over half a perfect crystal's. Glassy ones have 0.15 to 0.4 of it, and some lie between.", "The hybrid's gaps of these glasses can miss those of real films by about 2 eV either way. Silica's is 9.9 eV against a measured 8.9 (Afanas'ev and Stesmans, 2000), and MgO's barriers on GaN are 2.3 eV for holes and 0.1 for electrons, against a measured 1.2 and 2.8 (Supardan and colleagues, 2019)."], "percent_of_stacks_with_a_gap": 100.0, "channel_gap_ev": 3.154, "values": {"electron_barrier_ev": 1.693, "hole_barrier_ev": 1.169, "insulator_gap_ev": 6.016, "density_g_cm3": 8.724, "optical_permittivity": 3.883}, "standard_errors_of_sampling": {"electron_barrier_ev": 0.104, "hole_barrier_ev": 0.107, "insulator_gap_ev": 0.082, "density_g_cm3": 0.101, "optical_permittivity": 0.038}, "partly_crystallised_but_counted_with_the_rest": {"stacks": "0 of 10", "cells_of_the_glass": "1 of 6"}, "definitions": "The barrier for holes is the channel's valence edge less the insulator's, and that for electrons is the insulator's conduction edge less the channel's. By our own rule, the glass's valence edge passes over one filled level for every 20 anions, which in oxides usually puts it 0.2 to 0.7 eV under the highest, and with nitrogen can put it further. Its conduction edge passes over up to as many empty levels that are spread over fewer than ten atoms.", "run_times": ["r²SCAN and HSE06 on the channel's crystal in our DFT code (4 atoms): 11 s on 16 vCPUs (Intel Xeon).", "melt, quench and vibrations of the glass with PET-MAD, 6 runs (100 atoms): 1,640 to 2,567 s each on 4 vCPUs (AMD EPYC).", "r²SCAN relaxation of the glass in our DFT code, 6 runs (100 atoms): 196 to 1,130 s each on 16 vCPUs (Intel Xeon).", "levels of the glass in our DFT code, once with HSE06 and twice with dielectric-dependent PBE0, 6 runs (100 atoms): 489 to 712 s each on 16 vCPUs (AMD EPYC, Intel Xeon).", "melt and quench of the insulator on the channel with PET-MAD, 10 runs (285 atoms): 786 to 1,831 s each on 16 vCPUs (AMD EPYC, Intel Xeon).", "r²SCAN relaxation of the stack in our DFT code, 10 runs (375 atoms): 547 to 1,899 s each on 16 vCPUs (AMD EPYC, Intel Xeon)."]}